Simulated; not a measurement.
{"formula": "LiNbO3", "space_group": "P2_1/c", "property": "relaxed structure and formation energy", "method": {"name": "r²SCAN", "program": "dft", "known_error": "On oxides and halides in our tests, it missed measured formation enthalpies by 0.07 eV per atom and volumes by 1% on average. Its competing phases and elements may have used any of our builds. Put on one zero, their energies agreed within 0.13 meV per atom in nine of ten, but about one magnetic run in fifty ended in another state."}, "notes": ["A learned potential took the relaxation's first steps, and DFT finished it. No distortion of lower symmetry was looked for, except any that an order of spins or orbitals brings, so the crystal may be unstable against one.", "The hull is built from a list of measured and predicted phases of these elements, in the same method. Most of those were relaxed by a learned potential and then loosely by DFT, which in a few left the potential's cell as it was.", "In our tests the cohesive energies of 22 transition metals missed by 0.4 eV per atom on average, and a compound carries its elements' errors in proportion.", "A label such as Li1 counts that element's sites, in the structure's order.", "The formation energy is relative to bcc Li, bcc Nb and O₂ molecules.", "A real form can lie above another if it is made at high pressure or temperature. DFT can also misrank two forms, as r²SCAN puts rutile above anatase, and hcp Co above bcc.", "In a wide-gap oxide of Ti, V, Nb, Ta, Mo or W, the gap in r²SCAN is typically 0 to 15% below the measured edge of absorption, by our tests."], "values": {"formation_energy_eV_per_atom": -2.768, "energy_above_hull_meV_per_atom": 29, "cohesive_energy_eV_per_atom": 6.07, "band_gap_eV": 3.84, "gap_is_direct": false, "least_direct_gap_eV": 3.89, "density_g_per_cm3": 4.09, "volume_Å3_per_atom": 12.0, "magnetic_order": "none", "dimensions_of_bonding": 3, "is_polar": false, "nearest_neighbours_Å": {"Nb–O": 1.81, "Li–O": 1.9}, "neighbours": {"Li1": "5 O at 2.01 to 2.23 Å", "Li2": "5 O at 1.90 to 2.29 Å [distorted LiO₅ trigonal bipyramid]", "Nb1 and Nb2": "6 O at 1.81 to 2.28 Å [NbO₆ octahedron, uneven bonds, angles 75 to 111°]", "O1": "1 Nb at 1.81 Å and 3 Li (1 at 1.90, 1 at 2.12 and 1 at 2.23 Å)", "O2": "2 Nb at 1.90 and 2.12 Å and 2 Li at 2.01 and 2.29 Å", "O3": "2 Nb at 1.94 and 2.02 Å and 1 Li at 2.03 Å", "O4": "2 Nb at 1.93 and 2.02 Å and 2 Li at 2.04 and 2.16 Å", "O5": "2 Nb at 1.86 and 2.05 Å and 1 Li at 2.07 Å", "O6": "1 Li at 1.96 Å and 3 Nb (1 at 1.97, 1 at 2.18 and 1 at 2.28 Å)"}, "shortest_distances_of_other_pairs_Å": {"Li–Li": 2.9, "Li–Nb": 3.0, "Nb–Nb": 3.24}, "lowest_mixture_of_other_formulas": [{"formula": "LiNb3O8", "space_group": "P2_1/c", "share_of_atoms": 0.6, "formation_energy_eV_per_atom": -2.864, "structure_is_from": "the Materials Project"}, {"formula": "Li3NbO4", "space_group": "I-43m", "share_of_atoms": 0.4, "formation_energy_eV_per_atom": -2.628, "structure_is_from": "the Materials Project"}], "energy_above_that_mixture_meV_per_atom": 2}, "measured": ["Measured on LiNbO3 (R3c): band gap 4.0 eV (approximate).", "Measured on LiNbO3 (R3c): band gap 4.09 eV (UV absorption edge).", "Measured on LiNbO3 (R3c): density 4.64 g/cm³ (298 K).", "Measured on LiNbO3 (trigonal, R3c): density 4.65 g/cm³.", "Measured on LiNbO3 (R3c): density 4.644 g/cm³ (single crystal, congruent composition).", "Measured on LiNbO3 (hexagonal, R3c): formation enthalpy -1365.2 kJ/mol (298 K).", "Measured on LiNbO3 (rhombohedral, R3c): formation enthalpy -1342 kJ/mol, or -2.782 eV/atom (powder, 298 K, oxide melt solution calorimetry with thermochemical cycle).", "Measured on LiNbO3 (R3c): formation enthalpy -1338 kJ/mol.", "Measured on LiNbO3 (R3c): optical gap 3.85 eV (single crystal, congruent composition, absorption edge at 322 nm).", "Measured on LiNbO3 (R3c): smallest direct gap 4.3 eV (single crystal, 298 K, direct transition).", "Measured on LiNbO3 (R3c): smallest direct gap 3.8 eV (single crystal, optical absorption).", "Measured on LiNbO3 (R3c): smallest direct gap 3.9 eV (single crystal, 298 K, direct transition).", "Measured on LiNbO3 (R3c): volume 10.62 Å³/atom (293 K, diffraction).", "Measured on LiNbO3 (R3c): volume 10.55 Å³/atom (diffraction).", "Measured on LiNbO3 (R3c): volume 10.63 Å³/atom (293 K, diffraction)."], "structure": {"cell": {"a": 6.2, "b": 8.199, "c": 9.443, "beta": 90.13}, "sites": [["Li", "4e", 0.0185, 0.1861, 0.4812], ["Li", "4e", 0.274, 0.1146, 0.731], ["Nb", "4e", 0.2376, 0.0011, 0.2429], ["Nb", "4e", 0.4978, 0.6979, 0.4984], ["O", "4e", 0.0097, 0.0308, 0.6604], ["O", "4e", 0.1984, 0.1592, 0.0977], ["O", "4e", 0.2315, 0.687, 0.6046], ["O", "4e", 0.3184, 0.1932, 0.3656], ["O", "4e", 0.434, 0.6313, 0.8749], ["O", "4e", 0.4372, 0.514, 0.3697]], "relaxed_in": "r²SCAN", "before_relaxation": {"source": "a calculated one from the Alexandria database", "space_group": "P2_1/c", "cell": {"a": 6.331, "b": 8.319, "c": 9.576, "beta": 90.06}, "sites": [["Li", "4e", 0.019, 0.1863, 0.4813], ["Li", "4e", 0.2747, 0.1156, 0.7303], ["Nb", "4e", 0.2382, 0.002, 0.2431], ["Nb", "4e", 0.4956, 0.697, 0.4982], ["O", "4e", 0.0091, 0.0301, 0.661], ["O", "4e", 0.1998, 0.1611, 0.0988], ["O", "4e", 0.2305, 0.6858, 0.6041], ["O", "4e", 0.32, 0.1924, 0.367], ["O", "4e", 0.4311, 0.6325, 0.875], ["O", "4e", 0.4372, 0.5134, 0.3692]]}}, "notes_on_the_results": {"notes": ["Through its 5 O, Li1 shares edges with 2 Li and 2 Nb, and corners with 2 Li (Li–O–Li 103 to 124°) and 4 Nb. Through its 5 O, Li2 shares edges with 1 Li and 4 Nb, and corners with 2 Li (Li–O–Li 103 to 124°) and 2 Nb. Through its 6 O, Nb1 shares edges with 3 Li and 2 Nb, and corners with 4 Li and 2 Nb (Nb–O–Nb 152 to 154°). Through its 6 O, Nb2 shares edges with 3 Li and 3 Nb, and corners with 2 Li and 2 Nb (Nb–O–Nb 152 to 154°).", "The crystal lies 29 meV per atom above another structure of this formula, a measured one (COD 2101175) in space group R3c. That structure has a formation energy of −2.797 eV per atom and 10.6 Å³ per atom, and is listed with 10 atoms in its primitive cell. On its own mesh of k-points, that structure's gap is 4.0 eV in r²SCAN.", "The relaxed crystal is itself among the listed phases, one from the Materials Project, and the Materials Project or the COD lists a sample in its space group.", "No moments survive from a start with parallel spins.", "The band gap is indirect, from a point near k = (0.07, 0, 0.33) to the zone-boundary point k = (0.5, 0, 0). The least direct gap lies at Γ. Here k is in the reciprocal axes of the conventional cell."]}, "run_times": {"relaxation_and_ground_state": ["The learned potential PET-MAD, first guess at the structure, which DFT may not use (40 atoms): 23 s on 4 vCPUs (AMD EPYC).", "r²SCAN single point, 2 runs (40 atoms): 13 s (72 k-points) and 14 s (24 k-points, spin-polarised) on 16 vCPUs (AMD EPYC).", "r²SCAN relaxation (40 atoms, 24 k-points, 7 steps): 17 s on 16 vCPUs (AMD EPYC).", "r²SCAN single point with band energies, 2 runs (40 atoms, 24 k-points): 18 s (bands at 45 k-points) and 27 s (bands at 75 k-points) on 16 vCPUs (AMD EPYC).", "Together these used 25 vCPU-minutes."]}}